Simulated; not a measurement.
{"material": "amorphous Si₆₂Sr₃₈ oxynitride with 37% N", "nominal_atomic_percent": {"N": 21.37, "O": 36.39, "Si": 26.19, "Sr": 16.05}, "how_its_cells_were_made": "The learned potential PET-MAD-S 1.6 cooled 6 melts of about 103 atoms (starting temperature 3700 to 4400 K) at 81 to 97 K/ps, with its pressure corrected to DFT's, to 45% of their starting temperature, and then to 300 K in a few ps. VASP, in r²SCAN+rVV10 without spin, then relaxed each glass's atoms and volume at 0 K. Springs kept the hot anions from pairing. So fast a quench leaves more disorder than a real glass has, and the composition may really crystallise or unmix.", "cells": 6, "density": {"method": "The volume that VASP's r²SCAN+rVV10 gave after the learned potential's quench.", "known_error": "It was 4% from the measured density (root mean square) in 45 oxide glasses and dense films.", "g_per_cm3": 3.58}, "thermal_conductivity": {"method": "Calculated by the harmonic theory of Allen and Feldman, in r²SCAN+rVV10 without spin, by our plane-wave PAW DFT code. That relaxed each cell's atoms again at its volume, to 0.003 eV/Å, and found its force constants by perturbation theory, at 500 eV and Γ. They were interpolated to 4×4×4 wavevectors, with the long-ranged forces of the Born charges. A mode's diffusivity sums its couplings to the others by the heat flux, and we gave that sum's delta function a Gaussian's standard deviation of 1.3 meV, which is four spacings of the lower half of the modes. The modes have Bose–Einstein statistics, and the structure is frozen at every temperature. Anharmonicity, the long free paths of sound waves, any electrons' heat and a film's interfaces are left out.", "known_error": "It usually reads low, and it failed its check on films. For about 55 bulk oxide glasses at room temperature, it gave a median 0.8 of the measured value, and 0.65 to 1.1 for eight in ten. About a quarter of those were measured as diffusivities, which we multiplied by our own heat capacities. For 19 oxide and nitride films the median was 0.8 too, but that range was 0.5 to 1.6, and it predicted the changes between one laboratory's films no better than assuming none. In–Zn and In–Ga–Zn oxides read 0.45 to 0.75, and no oxide of Hf or Zr could be checked. Other temperatures are nearly unchecked, and the cold values can be much lower still, as Si₃N₄'s was at 100 K.", "numerical_tests": "In tests on three to fourteen oxide cells each, other k-points, a higher cutoff or HSE06 moved the value at 300 K by under 2%. Twice the atoms moved Al₂O₃'s by 2%, and SiO₂'s by −1 ± 8%. VASP's force constants, with our own sum, agreed within 3% in two cells.", "at_300_k_w_per_m_k": 0.686, "its_standard_error_over_the_cells": 0.01, "by_cell_at_300_k_w_per_m_k": {"1": 0.679, "2": 0.693, "3": 0.71, "4": 0.69, "5": 0.634, "6": 0.713}, "thermal_diffusivity_at_300_k_mm2_per_s": 0.352, "by_temperature_w_per_m_k": {"100 K": 0.36, "150 K": 0.486, "200 K": 0.575, "250 K": 0.639, "300 K": 0.686, "400 K": 0.751, "500 K": 0.79, "600 K": 0.815}}, "minimum_thermal_conductivity": {"method": "Cahill and Pohl's formula, for comparison, with the speeds of sound from Voigt's averages of VASP's r²SCAN+rVV10 elastic constants. For those a learned potential proposed how the ions follow a strain.", "known_error": "For about 75 oxides and nitrides, the value at 300 K was a median 1.0 times the measured one, and 0.7 to 1.6 for eight in ten. Such cells' Young's moduli average about a fifth under the measured ones, so the speeds are probably a tenth low.", "longitudinal_and_transverse_speeds_km_per_s": [5.76, 3.18], "at_300_k_w_per_m_k": 1.0, "at_high_temperature_w_per_m_k": 1.2}, "thermodynamics": {"method": "Our harmonic sums over the same r²SCAN+rVV10 modes of our DFT code, at constant volume.", "known_error": "They weren't checked against measurements. They leave out anharmonicity, expansion, the glass transition and the configurational entropy.", "heat_capacity_j_per_g_k": {"100 K": 0.223, "150 K": 0.329, "200 K": 0.416, "250 K": 0.487, "300 K": 0.544, "400 K": 0.628, "500 K": 0.683, "600 K": 0.719}, "vibrational_entropy_at_300_k_j_per_k_and_mole_of_atoms": 17.2, "zero_point_energy_mev_per_atom": 88.5}, "vibrations": {"method": "Our sums over the same harmonic r²SCAN+rVV10 modes and Allen–Feldman diffusivities of our DFT code, with the cells pooled. A participation ratio is 1 where all atoms share a mode's energy equally.", "known_error": "They weren't checked against measurements. In four cells of various glasses, VASP's wavenumbers agreed within about 5 cm⁻¹ (root mean square). So small a cell describes the lowest band poorly, and overstates a localised mode's participation ratio.", "columns": ["per cent of the modes", "their mean diffusivity in mm²/s", "per cent of the conductivity at 300 K", "their mean participation ratio at Γ", "per cent of the infrared intensity at Γ, by the Born charges of every cell"], "by_wavenumber_per_cm": {"0 to 100": [8.6, 0.592, 21.8, 0.16, 1.0], "100 to 200": [16.2, 0.432, 28.8, 0.29, 4.6], "200 to 300": [12.6, 0.34, 16.4, 0.42, 3.2], "300 to 400": [11.9, 0.314, 12.8, 0.39, 4.0], "400 to 500": [11.5, 0.307, 10.5, 0.41, 9.6], "500 to 600": [6.9, 0.208, 3.7, 0.32, 4.5], "600 to 700": [5.7, 0.157, 1.8, 0.24, 5.3], "700 to 800": [5.5, 0.138, 1.2, 0.21, 9.1], "800 to 900": [6.0, 0.127, 0.9, 0.15, 19.4], "900 to 1000": [7.1, 0.171, 1.2, 0.15, 19.7], "1000 to 1100": [5.2, 0.185, 0.7, 0.12, 12.6], "1100 to 1200": [2.3, 0.123, 0.2, 0.05, 4.9], "1200 to 1300": [0.5, 0.088, 0.0, 0.02, 2.0]}}, "dielectric_response": {"method": "Perturbation theory in r²SCAN+rVV10 by our DFT code, on a shifted 2×2×2 mesh, with the ions' part from the harmonic modes at Γ. One soft mode can dominate that part in a cell, so these are medians over every cell.", "known_error": "These weren't themselves checked against measurements. In 356 oxide cells both constants were a median 2% above those of a method in VASP, whose static constant erred by about 25% against measured oxides. That one was 1.6 to 1.8 times too high for five of nine films with much La or Zr, and only 0.4 to 0.6 of the four highest measured constants, those of Nb₂O₅, SrTa₂O₆, LaLuO₃ and a bismuth borate.", "electronic_dielectric_constant": 3.17, "static_dielectric_constant": 10.8, "mean_born_charges_e": {"N": -2.24, "O": -1.94, "Si": 3.02, "Sr": 2.47}}, "run_times": ["r²SCAN+rVV10 relaxation, perturbation theory with a field and Allen–Feldman sums in our DFT code, 6 runs (102 to 104 atoms): 351 to 601 s each on 16 vCPUs (AMD EPYC)."]}